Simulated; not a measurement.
{"formula": "Na3PaI2Cl6", "space_group": "C2/m", "property": "band gap", "method": {"name": "HSE06, without phonons or spin–orbit coupling, but for the values that name the coupling", "program": "dft", "known_error": "In our three tests on gaps that end in an empty f level, HSE06 without spin–orbit coupling lay 0 to 1.1 eV above the measured optical gap."}, "notes": ["The change that spin–orbit coupling makes to the gap is from HSE06 made self-consistent with it.", "Coordinates of k are in the reciprocal axes of the conventional cell.", "The remaining notes are on the crystal's structure and ground state.", "Few compounds of Pa have been made, so a missing competing phase is likelier than usual."], "values": {"band_gap_eV": 2.16, "gap_type": "indirect, but nearly direct", "valence_top_at": "Γ", "conduction_bottom_at": "zone-boundary point k = (0, 0, 0.5)", "least_direct_gap_eV": 2.19, "least_direct_gap_at": "Γ", "band_gap_with_spin_orbit_eV": 1.75, "gap_type_with_spin_orbit": "direct, or nearly so", "least_direct_gap_with_spin_orbit_eV": 1.75}, "structure": {"cell": {"a": 14.997, "b": 8.287, "c": 6.002, "beta": 88.33}, "sites": [["Na", "2a", 0, 0, 0], ["Na", "4f", 0.25, 0.25, 0.5], ["Pa", "2d", 0, 0.5, 0.5], ["I", "4i", 0.1791, 0, 0.1979], ["Cl", "4i", 0.3561, 0, 0.7376], ["Cl", "8j", 0.07, 0.2806, 0.7398]], "relaxed_in": "r²SCAN+rVV10", "starting_structure": "a calculated one from the Alexandria database"}, "ground_state": {"method": "r²SCAN+rVV10", "program": "dft", "energy_above_hull_meV_per_atom": 55, "band_gap_eV": 1.08, "band_gap_with_spin_orbit_eV": 0.74, "magnetic_order": "none"}, "run_times": {"this_property": ["HSE06 single point with band energies (12 atoms, 48 k-points, bands at 3 k-points): 65 s on 32 vCPUs (AMD EPYC).", "HSE06 single point with band energies (12 atoms, 12 k-points, bands at 2 k-points): 46 s on 16 vCPUs (Intel Xeon).", "HSE06+SOC single point with band energies (12 atoms, 12 k-points, bands at 2 k-points): 5.9 min on 16 vCPUs (Intel Xeon).", "Together these used 2.4 vCPU-hours."]}}